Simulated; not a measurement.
{"formula": "BiAs3S6", "space_group": "P2_1/m", "property": "a calculation that gave no result", "of": {"calculation": "band gap's change with temperature"}, "method": {"name": "the non-adiabatic theory of Allen, Heine and Cardona, with r²SCAN's electrons and harmonic phonons from displaced atoms in a supercell", "program": "VASP 6.6.1, and our DFT code for the ground state and the response to a field"}, "caution": "The crystal's structure or ground state is in some doubt; see the notes after the results.", "structure": {"cell": {"a": 11.305, "b": 3.684, "c": 11.521, "beta": 108.84}, "sites": [["Bi", "2e", 0.1751, 0.25, 0.0098], ["As", "2e", 0.3634, 0.25, 0.4468], ["As", "2e", 0.6052, 0.25, 0.1347], ["As", "2e", 0.9177, 0.25, 0.6611], ["S", "2e", 0.1402, 0.25, 0.4805], ["S", "2e", 0.2471, 0.25, 0.8016], ["S", "2e", 0.5612, 0.25, 0.4012], ["S", "2e", 0.603, 0.25, 0.9392], ["S", "2e", 0.7458, 0.25, 0.7227], ["S", "2e", 0.9775, 0.25, 0.1246]], "relaxed_in": "r²SCAN+rVV10", "starting_structure": "a calculated one from the Alexandria database"}, "ground_state": {"method": "r²SCAN+rVV10", "program": "our DFT code", "energy_above_hull_meV_per_atom": 59, "magnetic_order": "none"}, "notes_on_the_results": {"notes": ["In r²SCAN it has an imaginary phonon, of 9i meV, away from Γ, so there are no harmonic vibrations to average over. That phonon's wave vector is (0, 0.333, 0), in the reciprocal axes of the cell that is given.", "The vibrations are calculated without rVV10, in the cell that was relaxed with it, so this may come from the calculation and not from the crystal.", "The remaining notes are on the crystal's structure and ground state.", "Spin–orbit coupling narrows the gap in r²SCAN+rVV10 little, if at all. In our tests on such compounds of Pb, Bi or Po, that gap was typically 20 to 30% narrower than HSE06's, which may itself be too wide."]}, "run_times": {"this_calculation": ["Our DFT code, r²SCAN single point (20 atoms, 56 k-points): 18 s on 4 vCPUs (AMD EPYC).", "Our DFT code, r²SCAN DFPT permittivity and Born charges with their ground state (20 atoms, 56 k-points, further k-points of its own for the field's response): 1.9 min on 16 vCPUs (AMD EPYC).", "The learned potential PET-OMAD, relaxation, and quasi-harmonic phonons in supercells (20-atom unit cell): 3.4 min on 16 vCPUs (AMD EPYC).", "The learned potential PET-MAD, relaxation, and quasi-harmonic phonons in supercells (20-atom unit cell): 2.4 min on 16 vCPUs (AMD EPYC)."]}}